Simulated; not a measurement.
{"formula": "CaSnO3", "space_group": "R-3", "property": "point defect", "of": {"defect": "Ca on Sn's site"}, "method": {"name": "r²SCAN supercell at one k-point, searched from several starting structures in PBEsol, corrected for its size, and set against HSE06's band edges", "program": "VASP 6.6.1, with our DFT code for the band edges and the permittivity, and pydefect 0.10.1 for the correction", "known_error": "This sort of defect wasn't checked systematically, but donors' levels deeper than 0.1 eV were 0.4 eV from measured ones on average, and anion vacancies' 0.6 eV, and localised holes were up to 0.8 eV too deep; formation energies were 0.5 eV off for Schottky and Frenkel pairs, nearly all in halides, and a like calculation of neutral oxygen vacancies was 0.8 eV off."}, "notes": ["This Ca has no valence electron left to give once the defect's charge is −2, so at 0 the further holes are on the host's atoms, some of which may have formed a new bond. Only the nearest neighbours are listed, so longer bonds may be left out. HSE06 often makes so wide a gap too narrow, by a few tenths of an eV or, in the widest, by over 2 eV, so levels may lie further from one edge or both than is given, and one just inside the true gap may be missed. The edges' error also passes into the formation energies of charged states, and of those with a shallow or localised carrier.", "The remaining notes are on the crystal's structure and ground state.", "A real form can lie above another if it is made at high pressure or temperature. DFT can also misrank two forms, as r²SCAN puts rutile above anatase, and hcp Co above bcc.", "The gap in r²SCAN is typically 20 to 30% too narrow, by our tests."], "caution": "Some of these results are doubtful; see the notes after them.", "values": {"host_band_gap_eV": 4.79, "stable_charges": [0, -1, -2], "further_charges_may_be_stable": true, "transition_levels": [{"charges": "0/-1", "above_valence_band_eV": null, "below_conduction_band_eV": null}, {"charges": "-1/-2", "above_valence_band_eV": 2.12, "below_conduction_band_eV": 2.68, "kind": "hole localised at the defect"}], "formation_energy_with_fermi_level_at_valence_band_top_eV": {"0": 5.38, "-1": 5.48, "-2": 7.59}, "formation_energy_with_fermi_level_in_mid_gap_eV": 2.8, "growth_for_these_energies": {"favours_the_defect": "most", "chemical_potentials_from_elements_at_0_K_eV": {"Ca": -5.59, "Sn": -3.54}, "in_equilibrium_with": ["O₂ gas at 1000 K and 1 bar", "solid Ca₂SnO₄ from the Materials Project"]}, "opposite_growth": {"chemical_potentials_from_elements_at_0_K_eV": {"Ca": -4.02, "Sn": 0.0}, "in_equilibrium_with": ["elemental Sn", "solid SnO₂ from the Materials Project"], "adds_to_formation_energy_eV": 1.98}, "unpaired_electrons": {"0": 0, "-1": 1, "-2": 0}, "capture_of_a_carrier": {"charge_before": -1, "captures": "electron", "zero_phonon_line_eV": 2.68, "relaxation_energy_eV": 1.18, "mean_phonon_energy_meV": 55, "huang_rhys_factor": 21.3, "classical_barrier_to_nonradiative_capture_eV": 0.47, "emission_peak_if_radiative_eV": 1.5, "emission_width_at_300_K_eV": 0.68}}, "structure": {"cell": {"a": 5.502, "c": 15.3}, "sites": [["Ca", "6c", 0, 0, 0.1376], ["Sn", "6c", 0, 0, 0.3456], ["O", "18f", 0.0195, 0.3885, 0.924]], "relaxed_in": "r²SCAN", "starting_structure": "a measured one from the Crystallography Open Database"}, "ground_state": {"method": "r²SCAN", "program": "our DFT code", "energy_above_hull_meV_per_atom": 13, "magnetic_order": "none"}, "notes_on_the_results": {"notes": ["Charges from +4 to −2 were calculated, in a supercell of 60 atoms whose images lie 9.8 Å apart. There, at one mean-value k-point, away from Γ, VASP relaxed 24 defect structures with PBEsol, and then, with r²SCAN, the best at each charge that the defect held. A relaxation stops, often at its first step in the second functional, once it is predicted to gain under 4 meV more in the first or 8 meV in the second, and that gain is counted. One that runs out of steps may have up to 50 meV left. The size correction (after Kumagai and Oba) uses a static permittivity of 10.1.", "Aligned by the mean electrostatic potential, HSE06's valence-band top lies 0.77 eV below r²SCAN's, and its conduction-band bottom 0.23 eV above r²SCAN's, whose gap is 3.80 eV with the supercell's settings. These values leave out spin–orbit coupling, which hardly changes the ground state's gap. Unless it is said below, a deep level stays put while those edges move, so its depth changes by that edge's shift.", "The level (0/−1) isn't settled, since if the localised hole comes out too deep, it comes out too near the valence band. The crossing (0/−2) doesn't depend on that, and lies 1.11 eV above the valence-band top. At the level (−1/−2) the hole is localised on a pair of O that were 2.74 Å apart. Its energy is taken from the orbital that it empties, in the distorted cell with that orbital filled, since r²SCAN would spread it out, and moves with the valence-band top from r²SCAN to HSE06.", "At a charge of −2, it has 6 O at 2.24 to 2.37 Å, where Sn had 6 O at 2.06 to 2.12 Å. At a charge of 0, it has 6 O at 2.16 to 2.35 Å, where Sn had 6 O at 2.06 to 2.12 Å, and lies 0.4 Å off the site, and one O atom has moved 0.7 Å off its site. At a charge of −1 the defect has the localised hole. It is shared by two O, which close from 2.74 to 2.40 Å and hold 60% and 29% of its orbital.", "At a charge of −1 the defect can capture an electron from the conduction-band bottom, which frees 2.68 eV. The atoms then move, by 2.5 amu^½ Å in mass-weighted distance, and give 1.18 eV to phonons, so the emission peaks at 1.50 eV. Of that relaxation, 0.35 eV is the correction for the cell's size, mostly for the ions' polarisation beyond it. The motion and its forces are only those within the cell. By the forces that set off that motion, the phonons' mean energy is 55 meV, and so the Huang–Rhys factor is 21. That makes the band 0.60 eV wide at half its height in the cold, and 0.68 eV at 300 K. The two states' parabolas cross 0.47 eV up, which is the classical barrier to capture without light. Any error in HSE06's gap passes into these energies. Stiff modes rule the phonons' mean energy, so the Huang–Rhys factor is a lower bound. In our tests in GaN, this method's emission peaks were 0.15 to 0.9 eV too low.", "At a charge of +1, r²SCAN's own state would be stable. It is left out, since this method can't put a further hole's energy on the same footing as the trapped first one's, so the defect may well turn positive.", "These further numbers aren't settled. States at a charge of +3 and +2 aren't counted, since this method can't put a further, loosely held hole on the same footing as the trapped first one. If they are counted, then by r²SCAN's own states, at +4, +3, +2, +1, 0, −1 and −2, without the trapped one, (+3/+2) lies 0.19 eV above the valence-band top, and (+2/−1) lies 0.76 eV above the valence-band top.", "By this method a hole also traps itself in the perfect crystal, by 0.66 eV, so no more than the rest of its depth binds it to the defect.", "These numbers aren't settled, and are only for information. Counted from the valence-band top, the runs put the level (0/−1) at 0.10 eV.", "O₂ is taken as no richer than at 1000 K and 1 bar, and all else is at 0 K. With the Fermi level less than 1.00 eV below the conduction-band bottom its energy is below zero, so it would form until it had pushed the Fermi level back.", "The remaining notes are on the crystal's structure and ground state.", "The crystal lies 13 meV per atom above another structure of this formula, a measured one (COD 9015404) in space group Pnma."]}, "run_times": {"this_property": ["Our DFT code, HSE06 single point with band energies (10 atoms, 50 k-points, bands at 2 k-points): 24 s on 16 vCPUs (AMD EPYC).", "Our DFT code, r²SCAN single point with band energies (10 atoms, 196 k-points, bands at 4 k-points): 8 s on 4 vCPUs (AMD EPYC).", "Our DFT code, r²SCAN DFPT Γ-point phonons, permittivity and Born charges with their ground state (10 atoms, 4×4×4 k-mesh, further k-points of its own for the field's response): 13 s on 16 vCPUs (AMD EPYC).", "pydefect, finite-size charge corrections, 33 runs: 1 to 3 s each on 4 vCPUs (AMD EPYC), summing to 67 s.", "Its runs, timed or not, include those on the perfect crystal, and any on an element, but not those behind its hull of competing phases."]}}